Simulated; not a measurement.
{"film": "amorphous Ga₂O₃", "defect": "a doubly ionised oxygen vacancy", "series": "Oxygen vacancies in whole cells of amorphous In–Ga–Zn oxides, from film to film", "method": "Plane-wave PAW DFT in our DFT code, at the one k-point (¼, ¼, ¼) and at the film's own fixed lattice. r²SCAN found the structures, with the middle of a smooth cutoff at 330 eV in the searches and then at 540 eV. HSE06, DD-PBE0 and HISS are single points at those structures, at 510 eV. DD-PBE0 has 1/ε∞ = 0.307 of exact exchange, by the film's calculated ε∞, and HISS is a double range-separated hybrid. An even number of electrons was relaxed without spin, and then tested for a lower magnetic state in r²SCAN, but not in the hybrids. \"HSE06, relaxed\" has each structure converged again in HSE06. The search alone was at the k-point (½, ½, ½). A site is named by the metals about its O in the perfect film. A vacancy's site is the O's place that is left over when all O are matched to those by the least movement. The vacancy was relaxed at every O, and again with each near O halfway into it. Further starts came from a learned potential, which relaxed nine hard shakes at every O, and annealed the 16 lowest sites for 16 ps at up to 900 K. The neutral vacancy was relaxed at every O and about the lowest ionised forms, with metals drawn together, but had no anneal of its own, which may raise the level. A neutral form counts only if it keeps its electrons, though one that gives them to the conduction band may lie lower. A minimum or a hop wasn't kept if its atoms that move over 0.5 Å (16 or more, for a neutral form) form a chain across the cell, and so join their own images. A glass can relax for good when it's disturbed. So at low or limiting minima the defect was undone and the film relaxed, and any gain of over 0.05 eV was added back there, and at each minimum that is nearer to that film than to the first. That test can miss a gain, so a low site may still owe some of its depth to one. It can also find a gain that a form hadn't taken, which puts that form too high. A vacancy's O was put back in its own place and in other holes, 24 of them for the lowest sites. A minimum's chain across the cell was counted from the first film. But once the search had ended, up to two refused minima of charge +2 were tested further, if they lay over 0.05 eV under the lowest and had no chain as counted from a film that had relaxed for good. Each was kept if it stayed that low after more tests for a gain, and also after allowing for its change against plain vacancies in a cell four times as large. A gain that those tests found was also added back at any kept minimum that is nearer to its film than to every earlier one. The table's energies are r²SCAN single points at 540 eV on the search's structures. An O's lowest minimum may also be one that the search for hops came upon, and the low sites were searched hardest. The cell's lowest were relaxed again at 540 eV. A linear fit of ours, of the hybrids' energies to interatomic distances, then picked any further minima of charge +2 that a hybrid might put under the lowest, and up to three of those were converged too. One was passed over if it lay in another relaxed film, or if its own or a neighbour's undoing showed a gain in r²SCAN, or by that fit one of over half its depth in a hybrid. No value is the fit's. A formation energy has the Fermi level at the same method's conduction edge, with the atoms at rest, counts O from ½O₂ and H from ½H₂, and has Kumagai and Oba's correction for a charge's images, as the mean over the cell's converged structures at that charge. The level is the Fermi level at which the lowest forms that were found at the two charges tie, wherever they lie in the cell. It's counted from that edge, so one in the gap is negative. Lengths, charges and harmonic wavenumbers are r²SCAN's. In, Ga and Zn count as bonded to O within 2.65, 2.35 and 2.5 Å, and to H within 2.45, 2.2 and 2.25. A bond to O is broken or made if it passes that by 0.15 Å on both sides.", "film's_making": "The film is modelled by 8 cubic, periodic and stoichiometric cells of 180 atoms, with no surface and no hydrogen of their own. A learned potential cooled each from a melt, at 10 K/ps from 1,900 to 700 K, at no pressure. r²SCAN relaxed the cells to zero pressure, though a cube keeps a shear stress of about 1 GPa, and aged them: it put a vacancy (neutral, and +2) or a proton at each O, or a hydride beside each metal atom, relaxed, undid that and relaxed again, and kept any form that was over 0.04 eV lower with no O–O or metal–metal bond. A wider search can still find lower ones. A sputtered or ALD film isn't made so, and its structure may differ.", "known_errors": "In six cells of different compositions, r²SCAN's search for the ionised vacancy went on with more starts at every O, about 65% more hops and a longer anneal at 1,000 K, which lowered the lowest site in two, by 0.05 and 0.15 eV (2 and 10% of the long-range barrier). None of those cells was of lowered density. A minimum that is nearer to several relaxed films than to the first takes the greatest of their gains, which may be too much. At the search's own sites every method takes r²SCAN's gain, which the lowest has in about a third of the cells. Some of a site's depth in a hybrid may be a gain of the film's that r²SCAN lacks. The remaining tests were of defects at single sites in such films. Forms in five compositions were relaxed again in cells eight times as large, in r²SCAN at the lower cutoff and with no new search. Some bare vacancies then gave their electrons to the band, and fell by 0.4 to 1.5 eV (30% of r²SCAN's gap or more), so the small cell can hold forms that a film wouldn't. They were all three neutral ones whose filled level lay within 0.3 eV of the conduction edge, three of 13 from there to 0.7, and seven of nine at +1 within 0.6, but none of 13 deeper forms. With electrons kept at the defect, 39 levels moved by 0.05 eV (root mean square; 4% of that gap), and 81 formation energies by 0.06, but 20 others, in which more than five atoms move over 0.5 Å, by 0.18 (15%). At the same structures, 16 r²SCAN levels differed in VASP by 0.04 eV, and 40 formation energies by 0.07 (root mean squares; 3 and 5% of the gap). From each method's conduction edge, 29 levels lay on average 0.57 eV higher in r²SCAN than in the RPA with G₀W₀'s edge, and 0.40 higher in HSE06 (19 and 14% of G₀W₀'s gap). DD-PBE0's and HISS's differed from the RPA's by 2 and 5% of it (root mean squares), though their gaps are 17% wider.", "lab_check": "We found no measured thermodynamic level or formation energy of this defect in an amorphous film, so those and their trends with composition are unchecked. In crystalline ZnO, each method makes the vacancy deep, with no stable +1 charge, as is observed. Its filled level's depth there was 32% (1.0 eV) less than its absorption peak's energy in HSE06, which misses our bar of 0.8 eV, and 9 to 11% less in DD-PBE0 and HISS. With no bar set, 53 neutral vacancies' filled levels in amorphous InGaZnO₄ were compared with the mean optical depths of states in two sorts of transistor, which were put down to vacancies only by comparison with DFT. On average HSE06's were 17 and 31% too shallow, DD-PBE0's 36 and 13% too deep, and HISS's within 15%. HSE06's gap of amorphous InGaZnO₄ is 21% under measured ones, and DD-PBE0's and HISS's are 8 to 9% over.", "cell": {"name": "cell 5", "atoms": "Ga72 O108", "side_Å": 12.87, "film's_density_g/cm³": 5.26, "defects_per_cm³": "5e+20"}, "table_in_r²SCAN": {"columns": "the O that was taken out and its metals; after a plain relaxation, the O whose place is vacant, the furthest move of an atom in Å and the energy; and the energy of the lowest minimum that was found with the first O's place vacant. Energies are in eV, over the table's lowest.", "rows": ["72 Ga4 138 1.8 0.51 0.77", "73 Ga3 73 1.4 2.06 1.99", "74 Ga3 74 1.1 2.23 2.23", "75 Ga3 75 1.4 2.77 2.77", "76 Ga3 76 1.0 2.38 2.07", "77 Ga3 77 1.3 2.31 2.16", "78 Ga3 78 1.1 2.65 2.65", "79 Ga3 79 1.5 1.66 1.26", "80 Ga3 165 2.3 1.75 2.65", "81 Ga3 152 1.6 1.56 2.27", "82 Ga3 82 0.9 3.52 3.52", "83 Ga3 83 1.5 1.95 1.54", "84 Ga3 84 1.1 2.91 2.91", "85 Ga3 85 1.5 2.69 2.69", "86 Ga3 86 0.6 2.76 2.76", "87 Ga3 87 1.1 1.82 1.82", "88 Ga2 151 1.5 1.68 1.94", "89 Ga3 89 0.8 1.97 1.16", "90 Ga4 178 2.8 1.54 none", "91 Ga3 91 1.8 2.07 2.07", "92 Ga3 92 0.8 2.69 1.97", "93 Ga3 93 0.7 2.85 2.69", "94 Ga3 94 1.0 1.89 1.87", "95 Ga4 95 0.9 1.73 1.53", "96 Ga3 96 0.7 2.28 1.81", "97 Ga3 97 0.9 1.62 1.62", "98 Ga3 98 1.3 1.71 1.21", "99 Ga3 99 0.7 3.07 2.72", "100 Ga3 100 1.5 2.83 2.74", "101 Ga3 101 1.1 2.14 2.14", "102 Ga3 98 1.8 2.94 none", "103 Ga3 103 1.3 1.91 1.84", "104 Ga3 104 0.7 2.43 2.43", "105 Ga3 105 0.8 1.44 1.44", "106 Ga4 106 0.4 1.73 1.73", "107 Ga4 107 1.8 2.44 2.44", "108 Ga3 108 0.9 1.40 1.40", "109 Ga3 109 1.1 3.23 2.36", "110 Ga2 156 2.1 1.19 2.40", "111 Ga3 111 0.6 2.38 2.24", "112 Ga3 112 1.2 2.15 1.84", "113 Ga3 113 1.0 2.84 2.72", "114 Ga3 114 1.0 1.12 1.05", "115 Ga3 115 0.5 2.17 2.05", "116 Ga3 116 0.9 3.22 2.18", "117 Ga2 117 0.6 2.51 1.10", "118 Ga2 118 1.2 1.55 1.53", "119 Ga3 119 0.5 1.75 1.68", "120 Ga3 89 2.3 1.97 none", "121 Ga4 121 0.9 2.57 2.57", "122 Ga3 122 1.2 2.61 1.77", "123 Ga3 123 0.6 2.91 2.38", "124 Ga3 124 1.3 1.92 1.28", "125 Ga3 125 0.8 2.45 2.41", "126 Ga3 126 0.9 2.47 2.47", "127 Ga4 138 2.2 0.51 2.07", "128 Ga3 128 1.4 0.00 0.00", "129 Ga3 129 1.1 2.91 2.28", "130 Ga3 130 1.2 1.54 1.34", "131 Ga3 131 1.0 1.77 1.77", "132 Ga3 132 1.1 2.84 2.84", "133 Ga3 138 2.0 0.51 1.43", "134 Ga3 134 0.6 1.09 1.09", "135 Ga3 135 1.4 1.77 1.51", "136 Ga3 136 1.0 3.10 2.29", "137 Ga3 137 1.3 1.68 1.62", "138 Ga3 138 0.7 0.51 0.51", "139 Ga3 139 1.3 2.08 2.08", "140 Ga3 140 0.7 0.86 0.86", "141 Ga3 141 0.9 3.01 3.01", "142 Ga4 142 1.3 1.47 1.16", "143 Ga3 143 1.1 2.55 2.32", "144 Ga3 144 0.8 2.52 2.09", "145 Ga3 145 0.9 3.01 1.92", "146 Ga3 146 0.9 3.96 3.70", "147 Ga3 147 0.8 3.89 3.23", "148 Ga3 138 2.5 0.51 1.75", "149 Ga3 149 0.9 3.56 2.99", "150 Ga3 150 0.8 3.19 3.19", "151 Ga3 151 1.6 0.81 0.81", "152 Ga3 152 0.7 1.56 1.11", "153 Ga3 153 0.9 1.85 1.85", "154 Ga3 154 0.4 2.68 2.53", "155 Ga3 137 2.6 1.68 3.41", "156 Ga3 140 1.7 1.09 0.51", "157 Ga3 157 0.7 2.70 2.70", "158 Ga3 158 1.1 2.47 2.47", "159 Ga3 159 1.2 2.92 2.92", "160 Ga3 160 0.6 1.37 1.37", "161 Ga3 161 1.2 1.85 1.83", "162 Ga3 162 1.5 3.36 2.24", "163 Ga3 163 1.4 2.24 2.24", "164 Ga3 164 1.3 3.65 3.65", "165 Ga3 165 0.9 1.75 1.75", "166 Ga3 166 0.9 4.66 4.66", "167 Ga3 167 1.1 2.83 2.83", "168 Ga3 168 0.6 2.18 2.18", "169 Ga3 169 1.3 1.39 1.39", "170 Ga3 170 0.9 3.51 3.35", "171 Ga3 171 1.1 3.15 2.64", "172 Ga3 117 1.7 1.67 3.24", "173 Ga3 151 1.7 1.51 none", "174 Ga3 174 1.0 1.91 1.83", "175 Ga3 175 1.0 2.22 2.22", "176 Ga3 176 0.5 4.27 4.27", "177 Ga3 111 1.8 2.25 none", "178 Ga2 178 1.0 1.54 0.66", "179 Ga2 104 2.4 2.43 3.44"], "after_a_plain_relaxation": {"mean_eV": 2.2, "standard_deviation_eV": 0.85, "mean_by_metals_eV": {"Ga4": "1.56 at 8 sites", "Ga2": "1.82 at 6 sites", "Ga3": "2.27 at 94 sites"}}}, "cell's_gap_eV": {"r²SCAN": 2.28, "HSE06": 3.43, "DD-PBE0": 4.73, "HISS": 4.48, "HSE06, relaxed": 3.5}, "lowest_at_charge_+2": [{"site": "O 128 (Ga3)", "its_metals_in_the_perfect_film_(and_how_many_O_each_has)": "Ga at 1.82 Å (4 O), Ga at 1.92 Å (5 O), Ga at 1.93 Å (5 O)", "film's_change": {"furthest_move": "Ga by 1.43 Å", "move_over_0.5_Å": "3 Ga and 5 O", "bonds_broken": "1 Ga–O", "bonds_made": "2 Ga–O"}, "atoms_within_3.5_Å_xyz": "O 1.52 1.25 -0.23; O -1.03 0.74 -1.58; Ga -0.10 -0.80 -2.00; O 0.60 -2.13 -0.96; Ga 0.15 2.12 -1.20; O -2.21 -1.96 -0.17; Ga -0.63 -2.89 0.22; O 0.02 -2.38 1.83; Ga 2.03 1.55 1.58; O -2.86 0.83 0.53; O 0.41 1.76 2.47; O 2.48 -0.27 1.78; O 1.41 -0.07 -2.80; Ga 1.30 -1.28 2.66; O -0.69 3.21 -0.02; Ga -2.87 1.17 -1.35; Ga 2.74 1.12 -1.68; Ga -3.23 -0.91 0.96", "formation_energy_eV": {"r²SCAN": 2.92, "HSE06": 3.12, "DD-PBE0": 4.17, "HISS": 3.91, "HSE06, relaxed": 3.16}, "notes": ["Here or in a minimum beside it the film itself has relaxed for good, for which 0.09 eV, from the search, was added to every method's energy."]}], "lowest_at_charge_0,_from_222_starts": [{"site": "O 128 (Ga3)", "trapped_electrons": {"of_the_highest_filled_level": "Ga with 3 O has 21% (and gains 0.74 e), Ga with 3 O has 14% (and gains 0.46 e)", "closest_of_those_metals": "Ga–Ga at 2.36 Å, against 3.33 in the perfect film"}, "film's_change": {"furthest_move": "Ga by 1.49 Å", "move_over_0.5_Å": "4 Ga and 11 O", "bonds_broken": "4 Ga–O", "bonds_made": "9 Ga–O"}, "atoms_within_3.5_Å_xyz": "O -1.00 0.69 -1.48; O 1.56 1.24 -0.28; Ga -0.06 -0.80 -2.00; O 0.61 -2.16 -0.97; Ga 0.17 2.14 -1.24; O -2.81 0.62 0.59; Ga 2.02 1.54 1.53; O 0.03 -2.36 1.82; Ga -0.61 -2.92 0.22; O 0.43 1.69 2.48; O -2.25 -2.07 -0.16; O 2.50 -0.29 1.76; O 1.38 -0.05 -2.86; Ga 1.31 -1.26 2.67; O -0.48 3.26 0.06; Ga -2.83 1.16 -1.25; Ga 2.77 1.13 -1.73", "formation_energy_eV": {"r²SCAN": 2.98, "HSE06": 2.72, "DD-PBE0": 2.75, "HISS": 2.92, "HSE06, relaxed": 2.74}, "notes": ["Here or in a minimum beside it the film itself has relaxed for good, for which 0.09 eV, from the search, was added to every method's energy."]}, {"site": "O 129 (Ga3)", "trapped_electrons": {"of_the_highest_filled_level": "Ga with 3 O has 23% (and gains 0.66 e), Ga with 3 O has 21% (and gains 0.57 e)", "closest_of_those_metals": "Ga–Ga at 2.30 Å, against 2.87 in the perfect film"}, "film's_change": {"furthest_move": "Ga by 1.00 Å", "move_over_0.5_Å": "1 Ga", "bonds_made": "1 Ga–O"}, "atoms_within_3.5_Å_xyz": "Ga 1.11 -1.09 0.23; Ga -1.13 -1.00 0.78; O 2.51 -0.60 -0.80; O -2.70 -0.26 0.29; O 1.79 -1.01 1.99; Ga 0.11 2.82 -0.67; O -0.83 0.82 2.68; O 1.13 1.90 -1.92; O 0.63 2.86 1.09; O -1.70 2.57 -0.57; O -0.93 -1.68 2.56; O 1.10 -3.00 -0.04; O -1.71 -2.73 0.03; Ga 2.79 1.22 -1.18", "formation_energy_eV": {"r²SCAN": 3.18, "HSE06": 2.94, "DD-PBE0": 2.96, "HISS": 3.08, "HSE06, relaxed": 2.95}}], "level_(+2/0)_from_the_conduction_edge_eV": {"r²SCAN": 0.03, "HSE06": -0.2, "DD-PBE0": -0.71, "HISS": -0.49, "HSE06, relaxed": -0.21}, "methods_agree_on_its_sign": false, "notes": ["In the search, the defect was undone at 45 minima of charge +2, and gains of up to 0.09 eV were added back at 9 of all 516."], "run_times": ["rough r²SCAN relaxations of a search, in our DFT code, 139 runs (179 atoms): 80 to 2,423 s each on 4 vCPUs (AMD EPYC, Intel Xeon).", "relaxations with a learned potential, and not DFT, 2 runs (179 atoms): 111 to 115 s each on one shared H100.", "anneals by molecular dynamics, and relaxations with a learned potential, and not DFT, 2 runs (179 atoms): 410 to 411 s each on one shared H100.", "r²SCAN single points at the search's sites, with the search for lower states, in our DFT code, 7 runs (179 atoms): 55 to 97 s each on one H100.", "r²SCAN relaxation and single point, in our DFT code, 7 runs (179 atoms): 158 to 685 s each on 8 vCPUs (AMD EPYC, Intel Xeon).", "single points in HSE06, DD-PBE0, HISS, with the search for lower states, in our DFT code, 14 runs (179 atoms): 35 to 66 s each on one H100.", "HSE06 relaxation and single point, in our DFT code, 7 runs (179 atoms): 23 to 35 s each on one H100.", "r²SCAN relaxation and single point, in our DFT code (180 atoms): 20 s on one H200.", "single points in HSE06, DD-PBE0, HISS, with the search for lower states, in our DFT code (180 atoms): 40 s on one H200.", "HSE06 relaxation and single point, in our DFT code (180 atoms): 26 s on one H200.", "rough r²SCAN relaxations of a search, in our DFT code (180 atoms): 56 s on 8 vCPUs (AMD EPYC).", "single points in r²SCAN, HSE06, DD-PBE0, HISS, with the search for lower states, in our DFT code (180 atoms): 137 s on one H200.", "single points in HSE06, with the search for lower states, in our DFT code (180 atoms): 42 s on one H200.", "the whole cell's rough r²SCAN force constants, by finite differences, in our DFT code, 12 runs (179 atoms): 122 to 196 s each on one H100.", "r²SCAN saddle search and single point, in our DFT code, 7 runs (179 atoms): 202 to 327 s each on 8 vCPUs (AMD EPYC, Intel Xeon).", "HSE06 saddle search and single point, in our DFT code, 6 runs (179 atoms): 28 to 49 s each on one H100.", "the molecule O₂ in each method, in our DFT code (2 atoms): 46 s on one H200."]}